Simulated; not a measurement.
{"series": "TiCl4* → TiCl3* + Cl* on C54-TiSi₂(111)", "what_changes": "the layer that covers the face", "about": "These values are gathered from the members' own records, and the series may have further members that aren't given here. A pair of members is compared in the methods that have both. The methods disagree on it if two put it in opposite orders, each by more than any stated margin, and it's otherwise too close to tell if one is within that margin. Signs are counted likewise. A percentage is null where the mean size is within the margin. Agreement between methods doesn't show that they're right.", "quantities": [{"quantity": "the top above the free molecule, in eV", "methods_and_checks": ["Plane-wave PAW DFT. rev-vdW-DF2 made the structures and vibrations, from starts that learned potentials proposed, and r²SCAN+rVV10, optB88-vdW and RPBE are single points on those structures. optB88-vdW is close kin to rev-vdW-DF2, so their agreement shows little. RPBE has no dispersion, so it binds large fragments too weakly, to the slab and to each other. A star marks what is adsorbed. Energies are electronic, with no zero-point energy unless they say so. PET-MAD ran with D3 dispersion. A covered cell keeps its whole layer, and no barrier to getting through that is counted. Against 15 barriers of small molecules on Ru, Rh, Ir and NiAl, derived from measurements (three are those of functionals that match molecular beams, one of them RPBE), the mean absolute error was 0.41 eV (46% of the mean size) in rev-vdW-DF2, 0.50 (55%) in r²SCAN+rVV10, 0.35 (39%) in optB88-vdW and 0.16 (18%) in RPBE. On average rev-vdW-DF2 put the 7 from the gas 0.56 eV (77%) too low, the 5 splittings on the surface 0.29 eV (31%) too low and the 3 recombinations 0.28 eV (22%) too high. In rev-vdW-DF2, 29 differences between them of over 0.2 eV (0.87 on average) were 58% off, and 86% had the right sign. So rev-vdW-DF2 missed our pass mark (0.2 eV and 25%, with differences under 50% off and 85% right in sign). RPBE met it. Trends between faces are barely tested. No measured case had a halogen, a precursor or a large ligand, or was on Mo or a silicide. That check is of clean faces. Among spectators only two values were checked, water's binding among O on Ru and CO's barrier to burning among O on Rh (with 0.44 of a layer, against the measured 0.5), and the mean absolute error was 0.18 eV (20% of the mean size) in rev-vdW-DF2, 0.33 (37%) in r²SCAN+rVV10, 0.18 (21%) in optB88-vdW and 0.27 (30%) in RPBE. These are too few for a pass."], "members": [{"member": "none", "rev-vdW-DF2": -0.52, "r²SCAN+rVV10": -0.52, "optB88-vdW": -0.58, "RPBE": 0.63}, {"member": "N(CH3)2*, 5 in the cell, or 3.7 a nm²", "note": "Its own record lists doubts. ", "rev-vdW-DF2": 0.59, "r²SCAN+rVV10": 0.41, "optB88-vdW": 0.38, "RPBE": 2.66}, {"member": "Cl*, 8 in the cell, or 5.9 a nm²", "note": "Its own record lists doubts.", "rev-vdW-DF2": -0.02, "r²SCAN+rVV10": 0.09, "optB88-vdW": -0.11, "RPBE": 1.96}, {"member": "I*, 8 in the cell, or 5.9 a nm²", "note": "On the lowest proposed path DFT couldn't converge this step's saddle, so the barrier is only an estimate, which may be too high or too low. Its own record lists doubts. ", "rev-vdW-DF2": 0.09, "r²SCAN+rVV10": 0.1, "optB88-vdW": -0.09, "RPBE": 1.13}, {"member": "CH3*, 12 in the cell, or 8.8 a nm²", "note": "Its own record lists doubts.", "rev-vdW-DF2": 1.13, "r²SCAN+rVV10": 0.87, "optB88-vdW": 0.97, "RPBE": 2.58}, {"member": "Si*, 12 in the cell, or 8.8 a nm²", "rev-vdW-DF2": -0.23, "r²SCAN+rVV10": -0.23, "optB88-vdW": -0.31, "RPBE": 0.95}, {"member": "H*, 24 in the cell, or 17.6 a nm²", "note": "Its own record lists doubts. ", "rev-vdW-DF2": 0.36, "r²SCAN+rVV10": 0.29, "optB88-vdW": 0.26, "RPBE": 1.37}, {"member": "Ti*, 24 in the cell, or 17.6 a nm²", "note": "Its own record lists doubts.", "rev-vdW-DF2": -5.72, "r²SCAN+rVV10": -5.91, "optB88-vdW": -5.76, "RPBE": -4.04}], "agreement": {"margin": 0.05, "all methods but RPBE": {"on_each_member's_sign": {"agree": 6, "disagree": 2}, "on_each_pair's_order": {"agree": 27, "disagree": 0, "too_close_to_tell": 1}}, "all methods": {"on_each_member's_sign": {"agree": 4, "disagree": 4}, "on_each_pair's_order": {"agree": 25, "disagree": 3}}, "r²SCAN+rVV10 against rev-vdW-DF2": {"on_each_member's_sign": {"agree": 7, "disagree": 0, "too_close_to_tell": 1}, "on_each_pair's_order": {"agree": 27, "disagree": 0, "too_close_to_tell": 1}, "mean_difference": -0.0725, "mean_absolute_difference_as_percent_of_the_mean_size": 9.5, "mean_absolute_difference_in_changes_between_members_as_percent_of_their_mean_size": 7.6}, "optB88-vdW against rev-vdW-DF2": {"on_each_member's_sign": {"agree": 6, "disagree": 1, "too_close_to_tell": 1}, "on_each_pair's_order": {"agree": 27, "disagree": 0, "too_close_to_tell": 1}, "mean_difference": -0.115, "mean_absolute_difference_as_percent_of_the_mean_size": 10.6, "mean_absolute_difference_in_changes_between_members_as_percent_of_their_mean_size": 3.7}, "RPBE against rev-vdW-DF2": {"on_each_member's_sign": {"agree": 5, "disagree": 2, "too_close_to_tell": 1}, "on_each_pair's_order": {"agree": 25, "disagree": 3}, "mean_difference": 1.45, "mean_absolute_difference_as_percent_of_the_mean_size": 133.5, "mean_absolute_difference_in_changes_between_members_as_percent_of_their_mean_size": 25.2}}}]}